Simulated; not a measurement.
{"formula": "Ba2PuZrO6", "space_group": "Fm-3m", "property": "magnetic ground state among collinear orders", "method": {"name": "r²SCAN+U (U = 1 eV on Pu)", "program": "dft", "known_error": "Our tests don't give its error for the magnetic order of a compound of Np or Pu, and it can choose the wrong order, or give one to a crystal that really has none."}, "notes": ["The moments are spins alone, and a site's is that within a sphere whose radius is about 0.4 of its atom's shortest bond.", "The values with spin–orbit coupling rest on a further run, with no atom moved and the spins started along c. All the others leave it out. A small change in an actinide's spin doesn't show that the coupling matters little.", "The moments on plutonium are the spins alone, without the orbital moment, which opposes the spin and is usually as large or larger. The real moments on plutonium, and their order, may be quite different, or they may vanish.", "With spin–orbit coupling a gap in r²SCAN+U is usually too narrow, so it needn't be nearer the real one than the gap without."], "caution": "Some of these results are doubtful; see the notes after them.", "structure": {"cell": {"a": 8.622}, "sites": [["Ba", "8c", 0.25, 0.25, 0.25], ["Pu", "4a", 0, 0, 0], ["Zr", "4b", 0.5, 0.5, 0.5], ["O", "24e", 0.2569, 0, 0]], "relaxed_in": "r²SCAN+U (U = 1 eV on Pu)", "starting_structure": "a calculated one from the Open Quantum Materials Database"}, "values": {"magnetic_order": "antiferromagnetic", "kind_of_order_is_decided_in_this_method": true, "net_moment_μB_per_formula_unit": 0.0, "site_moments_μB": {"Pu": [3.54, -3.54]}, "with_spin_orbit": {"sizes_of_spin_moments_μB": {"Pu": 3.37}}, "without_it_on_the_same_k_points": {"sizes_of_spin_moments_μB": {"Pu": 3.54}}, "list_of_orders": [{"order": "the ground state's order (spins opposed in 2/3 of the Pu–Pu pairs at 6.08 Å and 1/3 at 6.11 Å)", "energy_meV_per_magnetic_atom": -0.7}, {"order": "spins opposed in 2/3 of the Pu–Pu pairs at 6.08 Å and 2/3 at 6.11 Å", "energy_meV_per_magnetic_atom": -0.6}, {"order": "spins opposed in none of the Pu–Pu pairs at 6.08 Å and all at 6.11 Å", "energy_meV_per_magnetic_atom": -0.3}, {"order": "parallel spins", "energy_meV_per_magnetic_atom": 0}]}, "ground_state": {"method": "r²SCAN+U", "program": "dft", "energy_above_hull_meV_per_atom": 24}, "notes_on_the_results": {"notes": ["By their coarse meshes of k-points, the list's energies can be several meV off.", "The lowest orders that were compared lie within 1 meV per magnetic atom of each other, so in this method the crystal would order only below about 10 K, if at all, unless other pairs of spins couple more strongly.", "Spins are opposed in half of the Pu–Pu pairs at 6.10 Å and in all at 8.62 Å. The spins form alternating (111) layers, 5.0 Å apart. With its spins parallel, the net moment is 4.00 μB per formula unit, which counts the spin outside the spheres too.", "This is the lowest state found from four collinear starts. The list's distances and energies, per Pu, are from rougher runs with fewer k-points, on the structure relaxed from parallel spins. With the full k-points, and relaxed only where that promised a gain, this state lies 0.6 meV per Pu below parallel spins. Relaxing this order promised next to no gain, so its structure is the one to which the parallel start relaxed.", "An order of the f orbitals strains the crystal by up to 0.6% and shifts atoms by up to 0.04 Å, which is averaged out in the structure that is given.", "The electrons with a U may settle in several states, and this is the lowest that a search found in this cell. The orbitals with a U have less symmetry than the starting structure, and the atoms were free to follow. A run that starts from free atoms' orbitals, with high parallel spins, ends instead in another insulating state. That lies 4 meV per atom above the lowest state that a search of the orbitals finds, with both on a starting guess that a learned potential had relaxed and DFT hadn't."]}}